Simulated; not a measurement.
{"formula": "Zr2CN", "space_group": "C2/c", "property": "Bader charges", "method": {"name": "r²SCAN, with Bader's analysis of the density", "program": "our DFT code", "known_error": "In our tests on over 100 crystals, our DFT code's and VASP's mean charges of an element differed by 0.01 e in the median, and by about 0.3 e at most, in perchlorates, where our DFT code's match a calculation with all the electrons."}, "notes": ["A Bader charge is not an oxidation state: in a salt it's usually smaller, and in an alloy it also counts how the atoms share the space.", "Our own script averages the atoms' charges, and gives any maximum of the density on a bond between two like atoms of a non-metal or metalloid to those atoms.", "Electrons between the atoms, as in an electride, count as an atom's unless the density has a maximum there."], "values": {"mean_charges_e": {"Zr": 2.02, "C": -2.14, "N": -1.91}, "mean_basin_volumes_Å3": {"Zr": 11.4, "C": 14.3, "N": 13.1}}, "structure": {"cell": {"a": 6.572, "b": 13.143, "c": 5.699, "beta": 125.2}, "sites": [["Zr", "8f", 0.2475, 0.0625, 0.2466], ["Zr", "8f", 0.2482, 0.1875, 0.7464], ["C", "4e", 0, 0.1873, 0.25], ["C", "4e", 0, 0.9378, 0.25], ["N", "4e", 0, 0.4368, 0.25], ["N", "4e", 0, 0.6882, 0.25]], "relaxed_in": "r²SCAN", "starting_structure": "a calculated one from the Alexandria database"}, "ground_state": {"method": "r²SCAN", "program": "our DFT code", "energy_above_hull_meV_per_atom": 0, "magnetic_order": "none"}, "run_times": {"this_property": ["Our DFT code, r²SCAN single point with Bader charges (16 atoms, 432 k-points): 15 s on 16 vCPUs (AMD EPYC)."]}}